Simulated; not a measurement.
{"formula": "Pt2Au3", "space_group": "R-3m", "property": "optical response and colour of a metal", "method": {"name": "r²SCAN", "program": "dft", "known_error": "In our tests on 21 metals, its reflectance near 633 nm missed the measured one by 4 percentage points in the median, but by 19 to 28 in copper, TiN and AuAl₂, and in an earlier test by 38 in VN."}, "notes": ["The spectrum is that of independent particles, without local fields or spin–orbit coupling. The free electrons' damping isn't calculated, but taken as 0.1 eV. The transitions between bands are smeared by 0.1 eV, and their lifetimes, which would smooth peaks and dips, are left out.", "A reflectance is a flat surface's at normal incidence, and the colour is that of its mirror reflection in daylight. They and ε are means over polarisations. The film is free-standing and has that mean ε, and the sunlight is AM1.5G. The sphere is far smaller than the wavelength, and a value for a range is a mean over photon energy.", "r²SCAN puts the filled d bands of Au too high, so any transitions from them begin too low, in a true metal by some tenths of an eV.", "The lowest plasmon is taken as the first energy at which ε₁ rises through zero with an ε₂ under 2, or under 5 if that zero is sharp. The strongest peak of energy loss can lie far higher. Over 8 eV ε₁ often grazes zero, so the plasmon can be many eV wide, and another zero could have counted. Its energy hasn't been tested against measurement."], "structure": {"cell": {"a": 2.843, "c": 35.481}, "sites": [["Pt", "6c", 0, 0, 0.1985], ["Au", "3a", 0, 0, 0], ["Au", "6c", 0, 0, 0.4022]], "relaxed_in": "r²SCAN", "starting_structure": "a calculated one from the Alexandria database"}, "values": {"unscreened_plasma_energy_of_free_electrons_eV": 6.28, "least_unscreened_plasma_energy_over_polarisations_eV": 5.82, "polarisation_of_plasmon_and_onset": "across c", "lowest_plasmon_eV": 23.97, "interband_onset_eV": null, "reflectance_percent": {"450 nm": 59, "550 nm": 65, "633 nm": 68, "650 nm": 69}, "permittivity_at_633_nm": {"ε1": -12, "ε2": 16}, "interband_ε2": {"0.5 eV": 117, "0.75 eV": 78, "1 eV": 41, "1.25 eV": 28, "1.5 eV": 20, "2 eV": 15, "3 eV": 9.3, "5 eV": 5.1}, "plasmonic_quality_−ε1/ε2_at_633_nm": 0.75, "colour_CIELAB": {"L*": 85, "a*": 0, "b*": 5, "C*": 5}, "sunlight_absorbed_by_an_opaque_piece_percent": 27, "daylight_through_a_10_nm_film_percent": 27, "width_of_hyperbolic_range_eV": 0.0, "absorption_of_a_small_sphere_in_water_um2_per_um3": {"400 to 700 nm": 19, "700 to 1350 nm": 3.1}, "mean_interband_ε2_from_800_to_2500_nm": 54}, "ground_state": {"method": "r²SCAN", "program": "dft", "energy_above_hull_meV_per_atom": 25, "magnetic_order": "none"}, "notes_on_the_results": {"notes": ["The free electrons' plasma energy is 6.28 eV (6.5 across c and 5.8 along c). The plasmon is given for light polarised across c, where the crystal conducts best. That polarisation's ε₁ first rises through zero at 5.25 eV, but with an ε₂ of 4.8 that is too damped to count as a plasmon. With such a loss a zero counts only if its width is under a fifth of its energy, and this one's width is 4.04 eV. The lowest zero that is sharp, or has little loss, is the plasmon at 23.97 eV.", "For light polarised across c, the ε₂ of the transitions between bands is already over 1 at 0.3 eV, the lowest energy that is looked at, so no onset is given. A clear window, in which it stays under 1 just above the plasmon, is looked for only where the plasmon lies under 5 eV.", "At 633 nm, depending on the polarisation, it reflects 67% across c and 70% along c, a contrast of 3 points.", "The absorption of a small sphere of it in water has no strong, clear peak between 0.5 and 5 eV, but rises to 79 μm² per μm³ by 5 eV. The sphere's plasmon needs ε₁ near −3.5 and a small ε₂.", "From 5.26 eV to 5.42 eV, ε₁ is negative for one polarisation and positive for another. But to count as hyperbolic it has to be larger in size than ε₂ in both, and no such range is 0.05 eV wide. Within that stretch it comes nearest at 5.32 eV, where ε is 0.15 + 4.8i across c and −0.14 + 4.7i along c.", "The remaining notes are on the crystal's structure and ground state.", "Another structure of this formula, one from Alexandria in space group R-3m too but with its atoms arranged differently, lies 8 meV per atom below the crystal."]}, "run_times": {"this_property": ["r²SCAN single point with independent-particle optics (5 atoms, 675 k-points, 86 bands, k·p interpolation between the k-points): 1.7 min on 4 vCPUs (Intel Xeon)."]}}